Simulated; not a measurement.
{"formula": "Sr3Ru2O9", "space_group": "P-1", "property": "band gap", "method": {"name": "HSE06, without phonons or spin–orbit coupling", "program": "dft", "known_error": "In our one test on a magnet of a 4d or 5d metal HSE06's gap was about 2 eV wider than the measured one, and in 44 magnetic insulators of 3d metals it missed by 0.7 eV on average."}, "notes": ["The least direct gap is taken within one spin.", "HSE06's band edges were sought on its k-mesh, at points where the ground state's bands lie at or near their edges, and where its own levels pointed to a narrower gap. So a place that symmetry doesn't fix is usually taken from those bands, and is only rough.", "Coordinates of k are in the reciprocal axes of the conventional cell.", "The remaining notes are on the crystal's structure and ground state.", "r²SCAN can choose the wrong magnetic order, or give one to a crystal that really has none."], "caution": "Some of these results are doubtful; see the notes after them.", "values": {"band_gap_eV": 1.54, "gap_type": "indirect", "valence_top_at": "near k = (0.31, 0.51, 0.35)", "conduction_bottom_at": "zone-boundary point k = (0.5, 0, 0.5)", "least_direct_gap_eV": 1.6, "least_direct_gap_at": "near k = (0.33, −0.39, 0.39)"}, "structure": {"cell": {"a": 6.968, "b": 8.149, "c": 14.132, "alpha": 80.15, "beta": 85.49, "gamma": 80.95}, "sites": [["Sr", "2i", 0.0997, 0.2649, 0.1967], ["Sr", "2i", 0.1133, 0.2474, 0.6919], ["Sr", "2i", 0.2527, 0.017, 0.4412], ["Sr", "2i", 0.259, 0.0308, 0.943], ["Sr", "2i", 0.386, 0.5118, 0.3785], ["Sr", "2i", 0.3939, 0.5065, 0.8784], ["Ru", "2i", 0.1411, 0.6515, 0.5816], ["Ru", "2i", 0.143, 0.6554, 0.0782], ["Ru", "2i", 0.3421, 0.8416, 0.1836], ["Ru", "2i", 0.3464, 0.8435, 0.6823], ["O", "2i", 0.0325, 0.7467, 0.472], ["O", "2i", 0.0386, 0.7654, 0.969], ["O", "2i", 0.0399, 0.4487, 0.3424], ["O", "2i", 0.0597, 0.8574, 0.1423], ["O", "2i", 0.0637, 0.8703, 0.6387], ["O", "2i", 0.0681, 0.4418, 0.8677], ["O", "2i", 0.2599, 0.8525, 0.3063], ["O", "2i", 0.2654, 0.8806, 0.8001], ["O", "2i", 0.2767, 0.4479, 0.5521], ["O", "2i", 0.283, 0.4567, 0.0572], ["O", "2i", 0.2901, 0.6061, 0.2044], ["O", "2i", 0.2982, 0.6108, 0.7082], ["O", "2i", 0.3594, 0.0481, 0.1173], ["O", "2i", 0.3768, 0.0404, 0.606], ["O", "2i", 0.3815, 0.7508, 0.5499], ["O", "2i", 0.3882, 0.2232, 0.3005], ["O", "2i", 0.3917, 0.7665, 0.0485], ["O", "2i", 0.3964, 0.2241, 0.7948]], "relaxed_in": "r²SCAN", "starting_structure": "a calculated one from the Alexandria database"}, "ground_state": {"method": "r²SCAN", "program": "dft", "energy_above_hull_meV_per_atom": 18, "band_gap_eV": 0.22, "magnetic_order": "ferrimagnetic", "kind_of_order_is_decided_in_this_method": false}, "notes_on_the_results": {"notes": ["Both edges belong to the majority spin.", "HSE06 can hold up moments and open a false gap in a compound of a 4d or 5d metal that is really a metal, as many ruthenates and molybdates are.", "The remaining notes are on the crystal's structure and ground state.", "The crystal's relaxation began in space group R-3c with 28 atoms in the primitive cell, and didn't keep that symmetry.", "The magnetic order is undecided, since the orders that were compared may have ended in different structures or states.", "The ground state leaves out spin–orbit coupling, which is strong on Ru, and can change or remove the moments, and with them the order and any gap."]}, "run_times": {"this_property": ["HSE06 single point with band energies (56 atoms, 12 k-points, bands at 4 k-points, spin-polarised): 7.1 min on 32 vCPUs (Intel Xeon).", "PBEsol+U single point (56 atoms, 4 k-points, spin-polarised): 62 s on 4 vCPUs (Intel Xeon).", "PBEsol+U single point, 6 runs (56 atoms, 4 k-points, spin-polarised): 10 to 19 s each on 16 vCPUs (Intel Xeon), summing to 95 s.", "PBEsol+U search for the lowest filling of the orbitals (56 atoms, 4 k-points, spin-polarised, light settings): 5.0 min on 16 vCPUs (Intel Xeon).", "HSE06 single point with band energies (56 atoms, 12 k-points, bands at 4 k-points, spin-polarised): 51 min on 32 vCPUs (Intel Xeon).", "Together these used 33 vCPU-hours."]}}